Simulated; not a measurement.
{"formula": "PtTe2Se2", "space_group": "C2/m", "property": "band gap", "method": {"name": "HSE06, without phonons or spin–orbit coupling, but for the values that name the coupling", "program": "dft", "known_error": "In our tests HSE06 closed several narrow gaps, of up to 0.3 eV, and an optical one of 0.75 eV. A zero can also be false where the real crystal has a lower symmetry."}, "notes": ["The calculation keeps the crystal's symmetry, so it could miss a gap that needs orbitals or charges to order, or atoms to pair."], "values": {"band_gap_eV": 0.0, "band_gap_with_spin_orbit_eV": 0.0}, "structure": {"cell": {"a": 10.241, "b": 4.052, "c": 6.678, "beta": 94.61}, "sites": [["Pt", "2a", 0, 0, 0], ["Te", "4i", 0.3948, 0, 0.7749], ["Se", "4i", 0.1496, 0, 0.7183]], "relaxed_in": "r²SCAN+rVV10", "starting_structure": "a calculated one from the Alexandria database"}, "ground_state": {"method": "r²SCAN+rVV10", "program": "dft", "energy_above_hull_meV_per_atom": 105, "band_gap_eV": 0.0, "band_gap_with_spin_orbit_eV": 0.0, "magnetic_order": "none"}, "notes_on_the_results": {"notes": ["When HSE06 is made self-consistent with spin–orbit coupling, there is still no gap."]}, "run_times": {"this_property": ["HSE06 single point with band energies (5 atoms, 108 k-points, bands at 9 k-points): 22 s on 16 vCPUs (AMD EPYC).", "HSE06 single point (5 atoms, 108 k-points): 14 s on 16 vCPUs (Intel Xeon).", "r²SCAN+SOC single point with band energies (5 atoms, 200 k-points, with a search for the band edges over many further k-points): 15 s on 16 vCPUs (Intel Xeon).", "HSE06+SOC single point with band energies (5 atoms, 108 k-points, bands at 4 k-points): 2.2 min on 16 vCPUs (AMD EPYC).", "r²SCAN single point, 2 runs (5 atoms): 6 s (72 k-points) and 24 s (750 k-points) on 4 vCPUs.", "r²SCAN single point with band energies (5 atoms, 300 k-points, bands at 451 k-points): 14 s on 16 vCPUs (AMD EPYC).", "Together these used 55 vCPU-minutes."]}}